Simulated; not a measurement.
{"formula": "Mg2Si2As3P", "space_group": "C2", "property": "band gap under pressure", "method": {"name": "r²SCAN, from cells of slightly less and more volume with the shape and atoms relaxed, at 0 K", "program": "dft", "known_error": "In our tests of r²SCAN on nine mostly stiff crystals without moments, the gap's dE/d ln V was on average 1.0 eV from the measured one and its dE/dP 7 meV per GPa, though a soft crystal's error per GPa can be many times that."}, "notes": ["The remaining notes are on the crystal's structure and ground state.", "The gap in r²SCAN is typically 20 to 30% too narrow, by our tests."], "structure": {"cell": {"a": 12.021, "b": 5.885, "c": 5.848, "beta": 118.53}, "sites": [["Mg", "4c", 0.1212, 0, 0.8647], ["Si", "4c", 0.123, 0.4879, 0.3785], ["As", "2a", 0, 0.7033, 0], ["As", "4c", 0.2501, 0.741, 0.715], ["P", "2b", 0, 0.2852, 0.5]], "relaxed_in": "r²SCAN", "starting_structure": "a calculated one from the Open Quantum Materials Database"}, "values": {"gap_slope_with_pressure_meV_per_GPa": -41.4, "gap_slope_with_log_volume_eV": 2.83, "least_direct_gap_slope_with_log_volume_eV": 2.83, "hydrostatic_bulk_modulus_GPa": 68.3}, "ground_state": {"method": "r²SCAN", "program": "dft", "energy_above_hull_meV_per_atom": 2, "band_gap_eV": 1.53, "magnetic_order": "none"}, "notes_on_the_results": {"notes": ["With 2% less and more volume (steps of 0.02 in ln V), and the shape and atoms relaxed, the pressure changes by +1.42 and −1.31 GPa, which is a bulk modulus of 68.3 GPa. Each 1% of volume changes a by 0.44%, b by 0.24% and c by 0.26%, and the angles too.", "The r²SCAN gap changes by −58 meV when squeezed and by +55 meV when stretched, so dE/d ln V is 2.83 eV and dE/dP is −41.4 meV per GPa.", "The gap stays direct, so the least direct gap has nearly the same slope."]}, "run_times": {"this_property": ["r²SCAN relaxation in a fixed cell, 7 runs (8 atoms, 216 k-points): from 9 s (1 step) to 39 s (4 steps) on 16 vCPUs (AMD EPYC), summing to 2.3 min.", "r²SCAN single point with band energies, 3 runs (8 atoms, 60 k-points, bands at 64 k-points): 13 to 21 s each on 4 vCPUs, summing to 54 s.", "Together these used 40 vCPU-minutes."]}}